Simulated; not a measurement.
{"formula": "Li4CeO4", "space_group": "Cmcm", "property": "Bader charges", "method": {"name": "r²SCAN, with Bader's analysis of the density", "program": "our DFT code", "known_error": "In our tests on over 100 crystals, our DFT code's and VASP's mean charges of an element differed by 0.01 e in the median, and by about 0.3 e at most, in perchlorates, where our DFT code's match a calculation with all the electrons."}, "notes": ["A Bader charge is not an oxidation state: in a salt it's usually smaller, and in an alloy it also counts how the atoms share the space.", "Our own script averages the atoms' charges, and gives any maximum of the density on a bond between two like atoms of a non-metal or metalloid to those atoms.", "The remaining notes are on the crystal's structure and ground state.", "The gap in r²SCAN is typically 20 to 30% too narrow, by our tests."], "structure": {"cell": {"a": 8.421, "b": 6.644, "c": 6.884}, "sites": [["Li", "8e", 0.1532, 0, 0], ["Li", "8g", 0.1439, 0.2408, 0.25], ["Ce", "4c", 0, 0.6289, 0.25], ["O", "8f", 0, 0.2345, 0.0303], ["O", "8g", 0.2388, 0.5003, 0.25]], "relaxed_in": "r²SCAN", "starting_structure": "a calculated one from the Alexandria database"}, "values": {"mean_charges_e": {"Li": 0.88, "Ce": 2.25, "O": -1.44}, "mean_basin_volumes_Å3": {"Li": 2.9, "Ce": 17.4, "O": 16.9}}, "ground_state": {"method": "r²SCAN", "program": "our DFT code", "energy_above_hull_meV_per_atom": 49, "magnetic_order": "none"}, "run_times": {"this_property": ["Our DFT code, r²SCAN single point with Bader charges (18 atoms, 192 k-points): 20 s on 4 vCPUs (AMD EPYC)."]}}